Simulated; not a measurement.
{"material": "amorphous SiO₂/largely crystalline HfO₂ with an oxide layer of 75% Y and 25% Tl", "family": "dipole layers between amorphous silica and largely crystalline hafnia", "design": {"dopant": "Tl", "codopant": "Y", "share": 75}, "added_cations_1e14_per_cm2": {"Tl": 1.81, "Y": 5.44}, "method": "Learned potentials made this structure. NEP89 quenched the two films, and PET-MAD relaxed them, and then, with every mass set to 25 u, melted the middle of the stack at 5000 K, held it at 3200 K for 4.5 ps, cooled it to 1400 K in 9 ps and then to 100 K, and relaxed it. r²SCAN at 500 eV (PAW, Γ point, dipole correction) then relaxed it for up to 12 steps, towards 0.12 eV/Å. Atoms tagged 0 stayed where the potentials put them, and those tagged 2 moved as one body. The undoped stacks' and crystalline oxides' values were calculated beforehand in the DFT code, with the same PAW files. A threshold shift is the vacuum step of a blank, which is the same stack with a layer of HfO₂, less this stack's.", "check_against_measurements": "This method missed its check: for six elements, differences between mean shifts were 0.32 V off, where 0.25 was allowed and predicting no change gives 0.44. That supports a large change's direction, and not its size. The other quantities are unchecked. No measured shift was compared for Tl. Measured with Y alone, in other stacks: −0.14 V for 0.1 nm of its oxide, and −0.22 V for 0.7 nm (Zheng et al., IEEE Transactions on Electron Devices, 2022).", "limits": "There is no silicon channel, gate metal or fixed charge, and the layer was put at the interface by hand. The potentials have no explicit long-range electrostatics. PET-MAD's energies favour large dipoles more than r²SCAN's do, so it probably exaggerates differences between layers. The slab's free faces can set its gap. The melt's height is fixed by an assumed volume for each oxide, which the added thickness mostly repeats.", "note": "This is one small glass. Its step scatters from glass to glass by 0.6 to 1.2 V, depending on the layer, so only the mean of many is a prediction. A state's shares are as the DFT code divides it among the atoms, and another division would give other shares.", "zero_of_the_shifts": "The blank only adds HfO₂ to HfO₂, which should shift nothing, yet its vacuum step lies 0.26 ± 0.05 V from that of the stack with no layer, for an unknown cause. So the zero of these shifts is unsure by about that much, and those from the blank were mostly more negative than the measured ones.", "threshold_shift_of_all_cells_V": {"mean": -0.614, "standard_error": 0.071, "cells": 126, "mean_from_the_stack_with_no_layer": -0.345}, "r2SCAN": {"vacuum_step_hafnia_less_silica_eV": -1.639, "slab_gap_eV": 3.159, "highest_filled_state_shares": {"O": 0.72, "Si": 0.04, "Hf": 0.0, "Tl": 0.23, "Y": 0.01}, "lowest_empty_state_shares": {"O": 0.43, "Si": 0.0, "Hf": 0.56, "Tl": 0.0, "Y": 0.01}, "threshold_shift_V": 0.177, "largest_force_left_eV_per_angstrom": 0.101, "dopants": {"Tl": {"effective_coordination_number": 3.98, "oxygen_bond_angstrom": 2.678, "share_of_its_oxygens_on_Si": 0.7, "share_of_its_oxygens_on_Hf": 0.4}, "Y": {"effective_coordination_number": 5.08, "oxygen_bond_angstrom": 2.253, "share_of_its_oxygens_on_Si": 0.36, "share_of_its_oxygens_on_Hf": 0.75}}, "Si_O_Si_bridges": 42, "oxygens_on_one_Si": 12, "O_O_bonds": 0}, "structure_from_the_learned_potentials": {"cell_angstrom": [10.5, 10.5, 29.0], "elements": "O Si O O O O O O O O O O O Si Si Si O O Si Si O O O O Si Si O Si Si O Si O Si O O O O Si O Si Si O O O Si O O O O O Si O O O O O O O Si O Si O Si O O Si Si Si Si O O O Hf O O Hf Hf O O O O O O O O O O O O Hf O O O Hf O Hf O O O O O O Hf O Hf O O Hf Hf Hf O O Hf O O O Hf Hf O O O O Hf O Hf Hf O Hf O Hf O Hf O O Hf Hf O O O Hf O O O Hf Tl O O O O Y Y O Y Y O O O Y Y Tl O O", "tags": "011001110001000011001101111100011001001110000010100101100001111000110011111211222221112122211112112122211122112122221122112121221122211222111212111111111111111111", "positions_angstrom": [[9.02, 7.674, 5.959], [9.065, 8.978, 11.873], [3.366, 6.504, 10.533], [6.569, 7.898, 8.569], [5.704, 0.952, 7.611], [10.008, 7.873, 12.614], [5.759, 5.811, 10.251], [2.744, 1.903, 9.33], [7.184, 9.766, 6.021], [5.627, 4.313, 5.393], [6.888, 3.154, 7.278], [0.463, 2.625, 11.43], [9.786, 10.264, 5.919], [10.114, 6.482, 6.297], [3.222, 9.884, 6.239], [6.782, 3.162, 5.649], [7.767, 9.035, 12.835], [1.881, 7.018, 13.231], [4.653, 4.762, 6.659], [9.652, 3.538, 5.934], [1.683, 0.594, 12.634], [0.93, 7.198, 10.607], [3.261, 10.345, 7.791], [5.403, 2.497, 9.671], [4.455, 5.475, 11.122], [1.994, 6.379, 9.71], [2.195, 10.085, 10.256], [0.706, 6.872, 12.192], [9.175, 4.836, 8.556], [6.327, 1.685, 5.159], [5.993, 0.391, 6.087], [6.94, 10.292, 9.873], [2.901, 0.038, 11.688], [0.166, 2.249, 5.792], [3.303, 5.57, 6.234], [0.272, 5.191, 12.176], [5.41, 5.811, 7.624], [2.508, 6.942, 6.651], [6.019, 9.257, 14.943], [3.896, 2.461, 10.347], [7.641, 9.031, 9.267], [2.224, 7.022, 8.244], [3.272, 8.268, 6.159], [9.987, 6.098, 7.889], [8.67, 9.215, 6.45], [1.891, 0.118, 5.618], [8.626, 8.382, 10.447], [4.352, 3.371, 7.495], [3.879, 1.375, 11.557], [10.084, 5.055, 5.487], [0.534, 0.724, 6.321], [9.556, 4.266, 10.009], [1.067, 7.062, 5.94], [3.76, 9.477, 12.476], [3.842, 3.954, 10.985], [8.748, 9.251, 8.071], [8.274, 3.358, 5.078], [9.363, 3.619, 7.517], [5.638, 2.512, 8.084], [10.129, 1.895, 13.752], [7.123, 9.98, 13.954], [6.846, 5.122, 16.02], [0.407, 4.161, 10.855], [4.597, 10.316, 5.519], [0.81, 0.624, 7.951], [6.348, 6.304, 8.824], [0.228, 1.253, 12.392], [0.502, 4.248, 17.169], [2.168, 0.381, 8.841], [7.698, 5.417, 8.82], [9.781, 0.004, 11.838], [1.533, 4.788, 9.845], [6.769, 9.859, 16.868], [6.571, 6.056, 19.291], [4.104, 6.192, 18.914], [1.84, 0.771, 23.49], [1.779, 9.652, 19.625], [10.499, 5.36, 18.321], [3.589, 7.17, 23.921], [3.589, 9.977, 23.862], [7.088, 9.979, 23.87], [7.091, 1.92, 23.92], [3.59, 4.727, 23.867], [1.721, 8.675, 17.942], [5.183, 4.021, 17.656], [7.62, 4.906, 13.277], [8.83, 4.774, 21.914], [5.428, 3.12, 14.801], [8.839, 7.495, 22.106], [8.839, 0.773, 23.492], [5.338, 10.022, 21.908], [7.044, 8.699, 20.332], [10.474, 2.635, 17.266], [5.371, 7.898, 19.38], [0.074, 8.498, 20.272], [1.84, 6.022, 23.494], [2.617, 0.583, 18.526], [8.167, 1.182, 17.272], [8.829, 10.023, 21.908], [5.542, 9.935, 18.637], [7.088, 4.73, 23.875], [5.339, 4.774, 21.913], [5.341, 0.772, 23.494], [7.118, 3.591, 20.403], [5.914, 4.888, 14.157], [3.6, 8.689, 20.246], [3.59, 1.918, 23.92], [0.091, 3.358, 22.394], [2.198, 10.208, 16.597], [9.306, 2.125, 18.963], [1.837, 4.769, 21.912], [5.191, 2.162, 19.295], [3.592, 8.608, 22.391], [1.841, 2.243, 22.102], [5.34, 7.495, 22.108], [1.837, 10.018, 21.907], [5.352, 5.988, 17.009], [5.396, 4.322, 19.718], [0.088, 9.977, 23.86], [0.091, 7.17, 23.92], [10.42, 0.398, 19.294], [5.83, 7.894, 17.4], [0.09, 8.607, 22.39], [0.401, 10.373, 15.905], [7.09, 3.363, 22.397], [9.518, 1.263, 15.73], [7.091, 7.171, 23.922], [3.591, 3.359, 22.394], [10.258, 3.41, 20.174], [8.924, 9.546, 19.686], [0.092, 1.918, 23.919], [8.838, 6.024, 23.497], [5.342, 2.245, 22.108], [2.078, 4.152, 17.677], [6.857, 2.931, 16.601], [5.341, 6.023, 23.498], [8.84, 2.247, 22.106], [0.089, 4.728, 23.865], [8.292, 2.86, 15.248], [5.923, 0.623, 20.12], [3.486, 3.787, 20.215], [1.84, 7.492, 22.104], [8.362, 9.037, 17.875], [7.089, 8.612, 22.394], [7.485, 1.683, 11.166], [4.743, 5.794, 12.673], [2.947, 1.5, 15.97], [3.352, 9.383, 15.292], [8.099, 3.627, 18.116], [2.082, 5.311, 19.577], [3.508, 2.446, 17.799], [7.842, 0.863, 19.85], [3.754, 7.791, 13.848], [4.581, 0.926, 14.566], [5.743, 1.128, 16.487], [4.542, 6.187, 15.267], [8.226, 10.276, 15.144], [8.626, 5.126, 19.639], [9.448, 4.175, 13.97], [10.151, 7.708, 16.321], [0.16, 4.745, 15.688], [6.43, 0.772, 13.343]]}, "structure_after_r2SCAN": {"cell_angstrom": [10.5, 10.5, 29.0], "elements": "O Si O O O O O O O O O O O Si Si Si O O Si Si O O O O Si Si O Si Si O Si O Si O O O O Si O Si Si O O O Si O O O O O Si O O O O O O O Si O Si O Si O O Si Si Si Si O O O Hf O O Hf Hf O O O O O O O O O O O O Hf O O O Hf O Hf O O O O O O Hf O Hf O O Hf Hf Hf O O Hf O O O Hf Hf O O O O Hf O Hf Hf O Hf O Hf O Hf O O Hf Hf O O O Hf O O O Hf Tl O O O O Y Y O Y Y O O O Y Y Tl O O", "tags": "011001110001000011001101111100011001001110000010100101100001111000110011111211222221112122211112112122211122112122221122112121221122211222111212111111111111111111", "positions_angstrom": [[9.02, 7.674, 5.959], [9.014, 8.905, 11.836], [3.331, 6.492, 10.501], [6.569, 7.898, 8.569], [5.704, 0.952, 7.611], [9.932, 7.803, 12.613], [5.74, 5.803, 10.237], [2.736, 1.901, 9.324], [7.184, 9.766, 6.021], [5.627, 4.313, 5.393], [6.888, 3.154, 7.278], [0.369, 2.586, 11.459], [9.786, 10.264, 5.919], [10.114, 6.482, 6.297], [3.222, 9.884, 6.239], [6.782, 3.162, 5.649], [7.679, 8.961, 12.732], [1.829, 6.953, 13.192], [4.653, 4.762, 6.659], [9.652, 3.538, 5.934], [1.612, 0.604, 12.639], [0.87, 7.145, 10.598], [3.261, 10.345, 7.791], [5.388, 2.468, 9.673], [4.429, 5.482, 11.092], [1.952, 6.352, 9.699], [2.169, 10.079, 10.252], [0.634, 6.806, 12.184], [9.175, 4.836, 8.556], [6.327, 1.685, 5.159], [5.993, 0.391, 6.087], [6.956, 10.268, 9.884], [2.827, 0.036, 11.69], [0.166, 2.249, 5.792], [3.303, 5.57, 6.234], [0.173, 5.144, 12.176], [5.41, 5.811, 7.624], [2.508, 6.942, 6.651], [5.819, 8.834, 14.763], [3.882, 2.453, 10.348], [7.642, 9.006, 9.257], [2.224, 7.022, 8.244], [3.272, 8.268, 6.159], [9.987, 6.098, 7.889], [8.67, 9.215, 6.45], [1.891, 0.118, 5.618], [8.614, 8.305, 10.405], [4.352, 3.371, 7.495], [3.809, 1.375, 11.569], [10.084, 5.055, 5.487], [0.534, 0.724, 6.321], [9.528, 4.23, 9.998], [1.067, 7.062, 5.94], [3.654, 9.519, 12.565], [3.842, 3.944, 10.986], [8.748, 9.251, 8.071], [8.274, 3.358, 5.078], [9.363, 3.619, 7.517], [5.638, 2.512, 8.084], [9.945, 1.756, 13.736], [6.874, 9.745, 13.872], [6.517, 4.904, 15.991], [0.36, 4.122, 10.866], [4.597, 10.316, 5.519], [0.81, 0.624, 7.951], [6.348, 6.304, 8.824], [0.128, 1.19, 12.387], [0.068, 4.078, 17.102], [2.168, 0.381, 8.841], [7.698, 5.417, 8.82], [9.74, -0.076, 11.793], [1.5, 4.751, 9.864], [6.331, 9.561, 16.734], [6.094, 5.828, 19.15], [3.644, 5.962, 18.83], [1.326, 0.547, 23.384], [1.266, 9.438, 19.502], [10.039, 5.151, 18.264], [3.075, 6.946, 23.816], [3.075, 9.753, 23.756], [6.574, 9.754, 23.764], [6.577, 1.696, 23.814], [3.076, 4.503, 23.761], [1.278, 8.48, 17.818], [4.763, 3.764, 17.546], [7.397, 4.832, 13.266], [8.316, 4.55, 21.808], [5.146, 2.936, 14.675], [8.324, 7.271, 22.0], [8.325, 0.549, 23.386], [4.824, 9.798, 21.802], [6.541, 8.481, 20.223], [10.085, 2.454, 17.204], [4.869, 7.684, 19.27], [-0.435, 8.268, 20.167], [1.326, 5.798, 23.388], [2.142, 0.385, 18.454], [7.817, 0.999, 17.18], [8.314, 9.798, 21.802], [5.061, 9.72, 18.507], [6.573, 4.505, 23.77], [4.824, 4.549, 21.807], [4.827, 0.548, 23.388], [6.622, 3.378, 20.3], [5.675, 4.736, 14.112], [3.094, 8.466, 20.14], [3.075, 1.694, 23.814], [-0.424, 3.134, 22.288], [1.881, 10.02, 16.51], [8.847, 1.905, 18.871], [1.323, 4.545, 21.806], [4.701, 1.936, 19.204], [3.077, 8.383, 22.285], [1.326, 2.019, 21.996], [4.826, 7.27, 22.003], [1.323, 9.794, 21.801], [4.992, 5.732, 16.949], [4.908, 4.093, 19.616], [-0.427, 9.753, 23.754], [-0.424, 6.946, 23.814], [9.939, 0.168, 19.206], [5.361, 7.677, 17.297], [-0.424, 8.382, 22.284], [0.102, 10.186, 15.749], [6.576, 3.139, 22.291], [9.189, 1.074, 15.659], [6.577, 6.947, 23.816], [3.076, 3.134, 22.288], [9.768, 3.192, 20.102], [8.427, 9.329, 19.588], [-0.423, 1.694, 23.813], [8.324, 5.8, 23.391], [4.828, 2.021, 22.002], [1.643, 4.015, 17.594], [6.507, 2.682, 16.478], [4.827, 5.799, 23.392], [8.326, 2.022, 22.0], [-0.426, 4.504, 23.759], [7.982, 2.661, 15.14], [5.428, 0.39, 20.0], [2.987, 3.568, 20.109], [1.326, 7.268, 21.998], [7.905, 8.802, 17.777], [6.575, 8.388, 22.288], [7.354, 1.558, 11.265], [4.682, 5.826, 12.637], [2.603, 1.329, 15.904], [3.187, 9.231, 15.328], [7.672, 3.411, 18.036], [1.606, 5.147, 19.499], [3.0, 2.28, 17.76], [7.345, 0.646, 19.725], [3.704, 7.714, 13.858], [4.232, 0.823, 14.423], [5.43, 0.857, 16.315], [4.241, 5.961, 15.192], [7.9, 10.065, 15.118], [8.156, 4.91, 19.547], [9.19, 3.993, 13.865], [9.751, 7.614, 16.127], [-0.231, 4.594, 15.62], [6.138, 0.535, 13.318]]}, "run_times": ["melt and quench of 2 cells with the learned potential PET-MAD, 64 runs (162 atoms): 1,993 to 5,493 s each on 4 vCPUs (AMD EPYC, Intel Xeon).", "r²SCAN relaxation, 126 runs (162 atoms): 98 to 1,571 s each on 16 vCPUs (AMD EPYC, Intel Xeon).", "HSE06 single point, 3 runs (162 atoms): 834 to 1,563 s each on 16 vCPUs (Intel Xeon)."]}